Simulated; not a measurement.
{"material": "amorphous SiO₂/largely crystalline HfO₂ with an oxide layer of 50% Nb and 50% Tm", "family": "dipole layers between amorphous silica and largely crystalline hafnia", "design": {"dopant": "Tm", "codopant": "Nb", "share": 50}, "added_cations_1e14_per_cm2": {"Nb": 3.63, "Tm": 3.63}, "method": "Learned potentials made this structure. NEP89 quenched the two films, and PET-MAD relaxed them, and then, with every mass set to 25 u, melted the middle of the stack at 5000 K, held it at 3200 K for 4.5 ps, cooled it to 1400 K in 9 ps and then to 100 K, and relaxed it. r²SCAN in our DFT code at 500 eV (PAW, Γ point, dipole correction) then relaxed it for up to 12 steps, towards 0.12 eV/Å. Atoms tagged 0 stayed where the potentials put them, and those tagged 2 moved as one body. The undoped stacks' and crystalline oxides' values were calculated beforehand in our DFT code, with the same PAW files. A threshold shift is the vacuum step of a blank, which is the same stack with a layer of HfO₂, less this stack's. The learned potential is poor for open 4f shells, so it melted Lu in place of Tm, and only the DFT relaxation tells the two apart. There Tm is trivalent, with its 4f electrons held in the core, so their levels are left out of the gap.", "check_against_measurements": "This method missed its check: for six elements, differences between mean shifts were 0.32 V off, where 0.25 was allowed and predicting no change gives 0.44. That supports a large change's direction, and not its size. The other quantities are unchecked. No measured shift was compared for Nb. No measured shift was compared for Tm.", "limits": "There is no silicon channel, gate metal or fixed charge, and the layer was put at the interface by hand. The potentials have no explicit long-range electrostatics. PET-MAD's energies favour large dipoles more than r²SCAN's do, so it probably exaggerates differences between layers. The slab's free faces can set its gap. The melt's height is fixed by an assumed volume for each oxide, which the added thickness mostly repeats.", "note": "This is one small glass. Its step scatters from glass to glass by 0.6 to 1.2 V, depending on the layer, so only the mean of many is a prediction. A state's shares are as our DFT code divides it among the atoms, and another division would give other shares.", "caution": "Some of these results are doubtful; see the notes after them.", "zero_of_the_shifts": "The blank only adds HfO₂ to HfO₂, which should shift nothing, yet its vacuum step lies 0.26 ± 0.05 V from that of the stack with no layer, for an unknown cause. So the zero of these shifts is unsure by about that much, and those from the blank were mostly more negative than the measured ones. This layer's mean shift is negative from the blank and positive from the stack with no layer, so the calculation doesn't show which way it moves a threshold.", "threshold_shift_of_all_cells_V": {"mean": -0.153, "standard_error": 0.073, "cells": 128, "mean_from_the_stack_with_no_layer": 0.112}, "r2SCAN": {"vacuum_step_hafnia_less_silica_eV": -0.708, "slab_gap_eV": 3.0, "highest_filled_state_shares": {"Si": 0.01, "O": 0.95, "Hf": 0.04, "Tm": 0.0, "Nb": 0.0}, "lowest_empty_state_shares": {"Si": 0.02, "O": 0.33, "Hf": 0.0, "Tm": 0.01, "Nb": 0.64}, "threshold_shift_V": -0.82, "largest_force_left_eV_per_angstrom": 0.189, "dopants": {"Nb": {"effective_coordination_number": 4.03, "oxygen_bond_angstrom": 1.885, "share_of_its_oxygens_on_Si": 0.53, "share_of_its_oxygens_on_Hf": 0.12}, "Tm": {"effective_coordination_number": 5.31, "oxygen_bond_angstrom": 2.222, "share_of_its_oxygens_on_Si": 0.47, "share_of_its_oxygens_on_Hf": 0.26}}, "Si_O_Si_bridges": 39, "oxygens_on_one_Si": 18, "O_O_bonds": 0}, "structure_from_the_learned_potentials": {"cell_angstrom": [10.5, 10.5, 30.0], "elements": "Si O O O O O O O O O Si O Si O O Si Si Si O O O O Si O O O O O Si O O Si O O O Si Si O O O O O O O O Si O Si O O Si Si Si O Si Si Si Si O O Si O O Si O O O Si O O Si O O O Hf Hf Hf O O Hf Hf O O O O Hf O O O Hf O O Hf O O O Hf O O Hf Hf Hf O Hf O O O O Hf O Hf O O O Hf Hf O O O O Hf O Hf O Hf O O O O Hf O O O O O O O Hf O O O O Hf Hf Tm O Nb Nb O O Nb O O O O O O Nb Tm O O O O Tm Tm O O O", "tags": "101111111000101100001001001001001111110001001000101111111000110011000111211211111111222211121212121221211221222221112122212122121222112111211222111111111111111111111111", "positions_angstrom": [[5.957, 0.663, 17.656], [1.604, 3.578, 8.886], [8.975, 1.802, 9.77], [6.199, 3.98, 15.206], [5.335, 2.827, 12.782], [8.507, 9.736, 10.1], [7.244, 0.547, 12.025], [9.665, 4.52, 9.927], [6.05, 9.29, 10.453], [5.848, 6.997, 9.249], [1.526, 3.075, 7.353], [8.261, 9.441, 5.622], [7.138, 8.496, 17.217], [1.726, 1.472, 7.287], [10.479, 6.514, 11.551], [3.862, 7.764, 11.975], [8.939, 3.014, 6.268], [4.393, 4.19, 7.295], [9.164, 0.213, 7.745], [5.529, 4.785, 6.236], [3.241, 2.98, 10.974], [5.599, 0.946, 6.45], [9.341, 0.075, 6.127], [3.986, 6.472, 17.32], [7.541, 5.536, 7.806], [2.897, 3.779, 6.689], [4.617, 0.933, 10.88], [0.413, 10.182, 5.865], [8.28, 0.438, 9.065], [2.358, 7.245, 12.508], [4.138, 5.215, 8.528], [7.196, 8.347, 6.254], [0.429, 6.874, 8.958], [7.822, 8.498, 12.326], [1.06, 8.794, 10.588], [9.495, 3.036, 10.703], [1.487, 8.175, 9.182], [0.356, 1.077, 15.216], [1.435, 9.415, 8.105], [3.192, 10.084, 6.217], [8.231, 4.339, 5.564], [8.578, 9.148, 17.474], [5.116, 2.912, 7.99], [6.744, 0.899, 8.78], [8.437, 6.791, 9.955], [7.1, 5.345, 6.246], [7.702, 2.66, 7.291], [7.386, 6.855, 8.75], [3.672, 9.095, 11.053], [7.171, 6.848, 5.566], [1.832, 3.532, 10.464], [4.288, 6.548, 9.421], [4.177, 2.09, 11.921], [6.059, 9.708, 17.012], [4.658, 10.022, 10.101], [9.923, 6.13, 10.019], [7.385, 9.604, 11.251], [1.708, 10.411, 6.849], [7.702, 8.119, 7.783], [9.097, 1.572, 5.476], [10.023, 2.429, 15.629], [1.955, 5.096, 10.892], [4.488, 10.1, 8.446], [6.295, 1.896, 7.588], [3.019, 7.504, 9.007], [0.578, 2.754, 11.132], [5.653, 8.899, 6.272], [4.717, 10.113, 6.837], [10.487, 3.394, 6.779], [9.958, 0.054, 12.836], [1.419, 5.926, 12.134], [4.3, 6.494, 11.066], [4.62, 5.992, 24.524], [1.062, 5.942, 20.922], [5.076, 5.908, 18.895], [6.058, 9.495, 22.997], [10.333, 2.485, 19.043], [10.066, 7.249, 14.072], [1.041, 7.608, 18.797], [7.837, 0.724, 20.429], [2.242, 7.847, 20.41], [0.741, 9.192, 20.818], [6.236, 2.387, 20.91], [6.183, 5.982, 20.779], [2.178, 5.994, 24.472], [0.808, 2.494, 22.992], [9.87, 9.494, 24.524], [4.944, 0.745, 22.706], [3.388, 2.298, 20.113], [3.359, 2.233, 17.906], [8.756, 5.777, 20.819], [10.193, 7.744, 22.709], [2.54, 5.205, 17.104], [4.945, 7.743, 22.71], [9.313, 2.391, 17.062], [10.194, 4.245, 22.708], [10.023, 9.125, 19.069], [2.178, 2.494, 24.465], [3.774, 4.182, 18.602], [8.724, 4.242, 24.101], [6.061, 2.494, 23.002], [7.577, 4.076, 20.378], [9.87, 5.993, 24.523], [7.639, 7.436, 20.382], [6.497, 4.456, 18.606], [4.944, 4.242, 22.709], [2.22, 0.741, 22.51], [9.113, 4.247, 18.787], [0.809, 5.995, 22.998], [2.178, 9.497, 24.47], [3.472, 4.241, 24.098], [7.429, 2.496, 24.48], [7.472, 4.239, 22.517], [1.509, 1.874, 18.043], [2.487, 4.179, 20.382], [10.278, 5.84, 19.379], [7.472, 0.749, 22.517], [1.303, 4.597, 18.656], [7.471, 7.743, 22.516], [4.619, 9.493, 24.521], [3.472, 0.742, 24.095], [9.053, 7.302, 18.948], [6.058, 5.992, 22.999], [9.746, 0.609, 19.26], [3.473, 7.742, 24.099], [7.429, 9.497, 24.47], [6.073, 9.945, 20.844], [2.222, 4.245, 22.511], [8.533, 9.261, 20.469], [8.723, 7.743, 24.1], [9.872, 2.492, 24.521], [10.193, 0.743, 22.706], [6.521, 7.541, 18.505], [5.742, 1.914, 16.635], [4.619, 2.491, 24.524], [1.915, 9.53, 13.909], [7.609, 9.889, 14.474], [4.342, 0.55, 20.602], [7.429, 5.995, 24.472], [0.902, 2.942, 20.732], [8.798, 2.507, 20.584], [2.221, 7.743, 22.515], [0.809, 9.494, 22.996], [8.724, 0.743, 24.1], [7.446, 3.597, 16.887], [4.949, 8.074, 13.19], [8.42, 0.682, 13.507], [2.072, 0.691, 14.519], [7.15, 1.13, 18.597], [3.179, 1.621, 13.213], [6.754, 7.884, 13.897], [3.439, 9.387, 20.313], [7.032, 6.225, 13.349], [3.521, 6.144, 20.196], [8.593, 3.189, 12.024], [8.682, 4.93, 15.254], [6.929, 7.649, 15.787], [10.407, 5.635, 14.912], [7.421, 4.155, 13.531], [8.644, 2.285, 14.616], [1.158, 5.101, 13.46], [3.261, 0.931, 15.893], [3.25, 3.591, 16.189], [0.369, 8.652, 12.538], [4.65, 2.66, 14.917], [0.484, 3.656, 15.379], [4.559, 0.668, 18.528], [0.941, 6.181, 16.34]]}, "structure_after_r2SCAN": {"cell_angstrom": [10.5, 10.5, 30.0], "elements": "Si O O O O O O O O O Si O Si O O Si Si Si O O O O Si O O O O O Si O O Si O O O Si Si O O O O O O O O Si O Si O O Si Si Si O Si Si Si Si O O Si O O Si O O O Si O O Si O O O Hf Hf Hf O O Hf Hf O O O O Hf O O O Hf O O Hf O O O Hf O O Hf Hf Hf O Hf O O O O Hf O Hf O O O Hf Hf O O O O Hf O Hf O Hf O O O O Hf O O O O O O O Hf O O O O Hf Hf Tm O Nb Nb O O Nb O O O O O O Nb Tm O O O O Tm Tm O O O", "tags": "101111111000101100001001001001001111110001001000101111111000110011000111211211111111222211121212121221211221222221112122212122121222112111211222111111111111111111111111", "positions_angstrom": [[5.329, 0.515, 17.434], [1.604, 3.578, 8.886], [8.934, 1.816, 9.749], [5.657, 3.916, 15.082], [4.997, 2.718, 12.73], [8.512, 9.742, 10.098], [7.27, 0.4, 12.143], [9.672, 4.492, 9.742], [6.072, 9.222, 10.418], [5.848, 6.997, 9.249], [1.526, 3.075, 7.353], [8.261, 9.441, 5.622], [6.547, 8.358, 17.067], [1.726, 1.472, 7.287], [10.53, 6.349, 11.458], [3.84, 7.689, 11.944], [8.939, 3.014, 6.268], [4.393, 4.19, 7.295], [9.164, 0.213, 7.745], [5.529, 4.785, 6.236], [3.07, 2.622, 10.768], [5.599, 0.946, 6.45], [9.341, 0.075, 6.127], [3.362, 6.433, 17.212], [7.541, 5.536, 7.806], [2.897, 3.779, 6.689], [4.67, 0.791, 10.923], [0.413, 10.182, 5.865], [8.28, 0.438, 9.065], [2.343, 7.181, 12.481], [4.138, 5.215, 8.528], [7.196, 8.347, 6.254], [0.455, 6.829, 8.876], [7.883, 8.376, 12.234], [0.998, 8.692, 10.575], [9.385, 3.099, 10.636], [1.48, 8.145, 9.155], [-0.38, 0.789, 15.093], [1.435, 9.415, 8.105], [3.192, 10.084, 6.217], [8.231, 4.339, 5.564], [7.95, 9.064, 17.358], [5.116, 2.912, 7.99], [6.744, 0.899, 8.78], [8.477, 6.788, 9.921], [7.1, 5.345, 6.246], [7.702, 2.66, 7.291], [7.386, 6.855, 8.75], [3.657, 9.0, 10.994], [7.171, 6.848, 5.566], [1.74, 3.429, 10.461], [4.285, 6.542, 9.404], [3.936, 1.86, 11.863], [5.456, 9.552, 16.784], [4.668, 9.928, 10.086], [9.942, 6.079, 9.92], [7.39, 9.534, 11.24], [1.708, 10.411, 6.849], [7.702, 8.119, 7.783], [9.097, 1.572, 5.476], [9.463, 2.274, 15.438], [2.078, 4.902, 11.051], [4.488, 10.1, 8.446], [6.295, 1.896, 7.588], [3.016, 7.49, 8.974], [0.432, 2.781, 11.153], [5.653, 8.899, 6.272], [4.717, 10.113, 6.837], [10.487, 3.394, 6.779], [10.034, -0.01, 12.735], [1.44, 5.824, 12.173], [4.279, 6.421, 11.034], [3.926, 5.865, 24.337], [0.392, 5.817, 20.737], [4.446, 5.794, 18.759], [5.365, 9.368, 22.81], [9.686, 2.352, 18.91], [9.515, 7.005, 13.914], [0.421, 7.474, 18.61], [7.177, 0.585, 20.244], [1.597, 7.728, 20.232], [0.087, 9.054, 20.645], [5.546, 2.25, 20.712], [5.529, 5.868, 20.607], [1.484, 5.867, 24.286], [0.114, 2.368, 22.805], [9.177, 9.367, 24.337], [4.25, 0.618, 22.519], [2.725, 2.184, 19.912], [2.679, 2.137, 17.742], [8.103, 5.644, 20.637], [9.499, 7.618, 22.522], [1.949, 5.146, 17.01], [4.251, 7.616, 22.524], [8.815, 2.356, 16.883], [9.5, 4.118, 22.521], [9.394, 9.003, 18.912], [1.484, 2.368, 24.278], [3.147, 4.099, 18.466], [8.03, 4.116, 23.914], [5.368, 2.367, 22.815], [6.911, 3.946, 20.206], [9.177, 5.867, 24.337], [7.006, 7.318, 20.214], [5.847, 4.338, 18.433], [4.25, 4.116, 22.523], [1.526, 0.615, 22.323], [8.445, 4.103, 18.625], [0.116, 5.868, 22.811], [1.484, 9.371, 24.284], [2.778, 4.115, 23.911], [6.735, 2.37, 24.293], [6.778, 4.113, 22.33], [0.855, 1.737, 17.892], [1.837, 4.072, 20.232], [9.622, 5.701, 19.193], [6.778, 0.623, 22.33], [0.677, 4.453, 18.51], [6.777, 7.617, 22.329], [3.925, 9.366, 24.334], [2.778, 0.616, 23.909], [8.421, 7.182, 18.782], [5.364, 5.866, 22.813], [9.088, 0.483, 19.1], [2.779, 7.616, 23.912], [6.735, 9.371, 24.284], [5.417, 9.827, 20.638], [1.528, 4.119, 22.325], [7.892, 9.135, 20.315], [8.03, 7.617, 23.913], [9.178, 2.366, 24.334], [9.499, 0.617, 22.519], [5.896, 7.436, 18.345], [5.172, 1.734, 16.372], [3.926, 2.365, 24.337], [1.559, 9.324, 13.987], [7.719, 9.453, 14.523], [3.703, 0.443, 20.391], [6.735, 5.868, 24.286], [0.251, 2.812, 20.57], [8.125, 2.377, 20.425], [1.528, 7.617, 22.328], [0.115, 9.367, 22.809], [8.031, 0.617, 23.914], [6.868, 3.446, 16.752], [4.968, 8.007, 13.102], [8.443, 0.328, 13.646], [1.446, 0.561, 14.252], [6.51, 1.008, 18.388], [2.856, 1.37, 13.052], [6.753, 7.624, 13.793], [2.784, 9.283, 20.121], [6.836, 5.977, 13.168], [2.868, 6.03, 20.052], [8.412, 3.422, 11.854], [8.228, 4.626, 15.121], [6.515, 7.428, 15.677], [9.907, 5.379, 14.722], [6.931, 3.835, 13.349], [8.064, 2.067, 14.462], [1.065, 5.18, 13.565], [2.478, 0.964, 15.689], [2.652, 3.554, 16.081], [0.107, 8.444, 12.456], [4.072, 2.626, 14.786], [0.002, 3.329, 14.873], [3.922, 0.566, 18.291], [0.188, 5.888, 16.289]]}, "notes_on_the_results": {"known_limit": "Where our DFT code holds a lanthanide's 4f shell in the core, it uses pslibrary's PAW files with an added f projector. That projector was set by agreement with VASP, so a repeat in VASP isn't wholly independent. "}, "run_times": ["melt and quench of 2 cells with the learned potential PET-MAD, 64 runs (168 atoms): 2,195 to 6,364 s each on 4 vCPUs (AMD EPYC, Intel Xeon).", "r²SCAN relaxation in our DFT code, 128 runs (168 atoms): 156 to 834 s each on 16 vCPUs (AMD EPYC, Intel Xeon).", "HSE06 single point in our DFT code, 4 runs (168 atoms): 662 to 961 s each on 16 vCPUs (AMD EPYC)."]}